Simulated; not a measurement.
{"formula": "Ca2Si", "space_group": "Pnma", "property": "electric field gradients and quadrupole couplings", "method": {"name": "r²SCAN", "program": "dft", "known_error": "In our tests on 74 crystals, 83 quadrupole couplings of various elements lay typically 10% from the measured ones, and within 25% four times in five, though small ones can be far off."}, "notes": ["The gradients are for atoms at rest. Vzz is the tensor's principal value of largest size. A coupling is the size of eQVzz/h, for the isotope's tabulated quadrupole moment Q (Stone, IAEA, INDC(NDS)-0833, 2021). A site's number counts its element's sites in the structure's order."], "values": {"sites": {"Ca1": {"Vzz_1e21_V_per_m2": 1.05, "asymmetry": 0.48, "Vzz_axis": "at 29° to its shortest bond (to Si)", "isotope": "43Ca", "quadrupole_coupling_size_MHz": 1.03, "highest_NQR_line_MHz": 0.216}, "Ca2": {"Vzz_1e21_V_per_m2": 1.34, "asymmetry": 0.11, "Vzz_axis": "towards a neighbouring Si", "isotope": "43Ca", "quadrupole_coupling_size_MHz": 1.32, "highest_NQR_line_MHz": 0.283}, "Si": {"Vzz_1e21_V_per_m2": 0.48, "asymmetry": 0.5}}}, "structure": {"cell": {"a": 7.617, "b": 4.815, "c": 9.011}, "sites": [["Ca", "4c", 0.0192, 0.25, 0.1776], ["Ca", "4c", 0.1538, 0.25, 0.575], ["Si", "4c", 0.2533, 0.25, 0.8957]], "relaxed_in": "r²SCAN", "starting_structure": "a calculated one from the Materials Project"}, "ground_state": {"method": "r²SCAN", "program": "dft", "energy_above_hull_meV_per_atom": 0, "magnetic_order": "none"}, "notes_on_the_results": {"notes": ["The remaining notes are on the crystal's structure and ground state.", "At its size, the gap in r²SCAN is typically 20 to 40% too narrow, by our tests, and can be under half the real one."]}, "run_times": {"this_property": ["r²SCAN single point with electric field gradients (12 atoms, 120 k-points): 11 s on 4 vCPUs (Intel Xeon)."]}}